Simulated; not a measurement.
{"formula": "CuS2O7", "space_group": "P-1", "property": "dielectric response", "method": {"name": "r²SCAN finite displacements for the vibrations and the Born charges, by forces and Berry phases, and HSE06 perturbation theory for the electronic permittivity, at 0 K, in its magnetic order", "program": "dft", "known_error": "In our tests of this method on magnetic insulators in which HSE06 gave a value, most of them with a U, the electronic permittivity was typically 5% from the measured one (12 crystals, whose mean errors reached 10%), and the static one typically 7% (15, many measured at room temperature, whose mean errors reached 21%)."}, "notes": ["Perturbation theory here doesn't take r²SCAN with spin, so the electronic permittivity is HSE06's, on the same structure.", "The indices and the reflectance, at normal incidence, hold well below the gap and above the vibrations, and the polarisability is by Clausius and Mossotti's relation. A single permittivity is a mean over directions, and the single index and the reflectance follow from the mean electronic permittivity. The principal indices are listed lowest first, and the birefringence is their spread.", "Tensors have x along a and y in the plane of a and b, and a Born tensor is that of the atom at its site's listed position, with a row for each direction of the field. An element's sites are numbered in the structure's order.", "The listed frequencies are harmonic, at Γ and transverse, with each degenerate set given once. Stability away from Γ wasn't calculated.", "The remaining notes are on the crystal's structure and ground state.", "r²SCAN can choose the wrong magnetic order, or give one to a crystal that really has none."], "caution": "Some of these results are doubtful; see the notes after them.", "values": {"static_permittivity": 5.25, "electronic_permittivity": 2.47, "ionic_permittivity": 2.78, "refractive_index": 1.57, "principal_refractive_indices": [1.531, 1.569, 1.617], "birefringence": 0.086, "reflectance_below_the_gap": 0.05, "electronic_polarisability_Å3_per_formula_unit": 10.7, "static_permittivity_tensor": [[5.41, -0.71, -0.05], [-0.71, 5.66, -0.73], [-0.05, -0.73, 4.68]], "electronic_permittivity_tensor": [[2.45, 0.02, -0.13], [0.02, 2.47, -0.04], [-0.13, -0.04, 2.49]], "born_charges_e": [{"site": "Cu1", "mean": 2.51, "tensor": [[2.39, 0.09, -0.47], [0.46, 2.84, 0.1], [-0.03, 0.02, 2.3]]}, {"site": "Cu2", "mean": 2.3, "tensor": [[2.46, 0.07, -0.4], [0.07, 1.56, -0.16], [-0.57, -0.17, 2.87]]}, {"site": "S1", "mean": 3.71, "tensor": [[3.57, 0.57, -0.08], [-1.13, 3.73, 0.12], [-0.88, 0.22, 3.83]]}, {"site": "S2", "mean": 3.75, "tensor": [[3.84, 0.14, -0.13], [0.45, 3.95, -0.4], [-0.63, -0.92, 3.47]]}, {"site": "O1", "mean": -1.49, "tensor": [[-0.86, 0.06, 0.16], [0.47, -2.03, -1.07], [0.38, -0.91, -1.59]]}, {"site": "O2", "mean": -1.25, "tensor": [[-1.67, -0.51, -0.5], [-0.07, -0.95, -0.18], [-0.31, -0.29, -1.13]]}, {"site": "O3", "mean": -1.47, "tensor": [[-1.94, -0.77, 0.28], [-1.05, -1.52, 0.33], [0.71, 0.6, -0.95]]}, {"site": "O4", "mean": -1.57, "tensor": [[-1.05, 0.53, -0.18], [0.78, -2.52, 0.36], [-0.19, 0.51, -1.16]]}, {"site": "O5", "mean": -1.37, "tensor": [[-1.69, -0.1, 0.7], [0.21, -0.82, -0.13], [1.09, -0.06, -1.61]]}, {"site": "O6", "mean": -1.27, "tensor": [[-1.58, 0.3, -0.54], [0.32, -1.03, 0.37], [-0.42, 0.32, -1.18]]}, {"site": "O7", "mean": -1.44, "tensor": [[-1.04, -0.28, 0.71], [-0.23, -1.01, 0.63], [0.55, 0.6, -2.26]]}], "infrared_active_frequencies_cm-1": [78, 99, 116, 133, 141, 145, 173, 206, 230, 261, 291, 333, 343, 351, 368, 459, 497, 551, 556, 586, 599, 657, 723, 748, 1043, 1086, 1169, 1198, 1304, 1311], "permittivity_that_each_adds": [0.04, 0.25, 0.13, 0.1, 0.52, 0.07, 0.12, 0.06, 0.04, 0.21, 0.12, 0.06, 0.05, 0.06, 0.06, 0.01, 0.11, 0.05, 0.1, 0.02, 0.04, 0.01, 0.12, 0.06, 0.02, 0.03, 0.13, 0.09, 0.05, 0.05], "other_optical_frequencies_cm-1": [65, 86, 106, 121, 131, 165, 179, 232, 296, 327, 340, 348, 460, 500, 539, 544, 572, 586, 653, 713, 764, 1031, 1111, 1149, 1232, 1302, 1350], "highest_polar_longitudinal_frequency_cm-1": 1381}, "structure": {"cell": {"a": 5.047, "b": 6.774, "c": 8.173, "alpha": 88.65, "beta": 89.54, "gamma": 78.04}, "sites": [["Cu", "1a", 0, 0, 0], ["Cu", "1h", 0.5, 0.5, 0.5], ["S", "2i", 0.0448, 0.6339, 0.7415], ["S", "2i", 0.3718, 0.2474, 0.8136], ["O", "2i", 0.0791, 0.2028, 0.1536], ["O", "2i", 0.1444, 0.4676, 0.332], ["O", "2i", 0.1634, 0.1262, 0.8197], ["O", "2i", 0.2229, 0.4736, 0.8715], ["O", "2i", 0.2465, 0.6919, 0.6304], ["O", "2i", 0.4164, 0.8056, 0.0686], ["O", "2i", 0.4533, 0.2697, 0.6438]], "relaxed_in": "r²SCAN", "starting_structure": "a guess, made by putting other elements into another crystal's structure, and relaxing or resizing it with learned potentials"}, "ground_state": {"method": "r²SCAN", "program": "dft", "energy_above_hull_meV_per_atom": 0, "magnetic_order": "antiferromagnetic"}, "notes_on_the_results": {"notes": ["Of the 2.78 that the ions add to the mean permittivity, 0.52 comes from the vibration at 141 cm⁻¹ (kinetic energy 53% Cu and 39% O) and 0.25 from that at 99 cm⁻¹ (66% O and 27% Cu). The polar vibrations' mean frequency, weighted by what each adds and taken over inverse squares, is 179 cm⁻¹. That leaves out those under 99 cm⁻¹, which together add only 0.04.", "The lowest optical vibration's kinetic energy is 70% O and 30% S, and the highest one's 55% O and 45% S.", "Where the gap without exact exchange is narrow or closed, as it is here, HSE06's electronic permittivity can be far off.", "The structure's symmetry forbids piezoelectricity.", "For comparison, the crystal was relaxed again and calculated wholly in PBEsol, with a U of 7 eV on Cu. Its volume there is 0.8% larger. Its gap on the k-mesh is then 2.08 eV. That gives a mean electronic permittivity of 2.86 and a static one of 6.01, with the lowest vibration at 62 cm⁻¹. That relaxation, and any run in PBEsol with phonons or Berry phases, count in this record's times, but not in its values.", "The remaining notes are on the crystal's structure and ground state.", "Without a U, the gap in r²SCAN of a compound with moments on an open d shell can be several times too narrow."]}, "run_times": {"this_property": ["r²SCAN finite-difference Γ-point phonons with their ground state (40 atoms, 54 k-points, spin-polarised): 75 min on 16 vCPUs (Intel Xeon).", "r²SCAN single point with Berry-phase polarisation, 61 runs (40 atoms, 128 k-points, spin-polarised): 55 s to 4.5 min each on 16 vCPUs, summing to 2.3 h.", "HSE06 single point (40 atoms, 16 k-points, spin-polarised): 52 s on 16 vCPUs (AMD EPYC).", "HSE06 DFPT permittivity and Born charges with their ground state (40 atoms, 16 k-points, further k-points of its own for the field's response, spin-polarised): 17 min on 32 vCPUs (Intel Xeon).", "PBEsol+U single point, 3 runs (40 atoms, spin-polarised): from 10 s (20 k-points) to 36 s (84 k-points) on 16 vCPUs (AMD EPYC), summing to 58 s.", "PBEsol+U search for the lowest filling of the orbitals (40 atoms, 6 k-points, spin-polarised, light settings): 34 s on 4 vCPUs (AMD EPYC).", "PBEsol+U relaxation (40 atoms, 20 k-points, spin-polarised, 9 steps): 35 s on 16 vCPUs (AMD EPYC).", "PBEsol+U single point with band energies, 2 runs (40 atoms, 84 k-points, spin-polarised): 36 s (bands at 30 k-points) and 81 s (bands at 103 k-points) on 16 vCPUs (AMD EPYC).", "PBEsol+U DFPT Γ-point phonons, permittivity and Born charges with their ground state (40 atoms, 32 k-points, further k-points of its own for the field's response, spin-polarised): 10 min on 16 vCPUs (Intel Xeon).", "Together these used 70 vCPU-hours."]}}